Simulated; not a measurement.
{"formula": "Ba3Ta2S8", "space_group": "P2/m", "property": "spin–orbit splittings at the band edges", "method": {"name": "r²SCAN with spin–orbit coupling", "program": "dft", "known_error": "In our tests on 11 semiconductors with no atom heavier than tellurium, r²SCAN's split-off energies were typically 5% under the measured ones (in Carrier and Wei, arXiv:cond-mat/0403409), while its gaps are usually too narrow, and its spin splittings have had only one test against measurement (Sakano et al., arXiv:1205.3005)."}, "notes": ["The bands, and so the gap, were made self-consistent with spin–orbit coupling, with no atom moved.", "The crystal has an inversion, which with time reversal keeps every level twofold, so no band's spins are split.", "Coordinates of k are in the reciprocal axes of the conventional cell."], "caution": "The crystal's structure or ground state is in some doubt; see the notes after the results.", "values": {"r²SCAN_gap_without_the_coupling_eV": 0.93, "r²SCAN_gap_with_the_coupling_eV": 0.92, "valence_top_at": "zone-boundary point k = (0.5, 0, −0.5)", "conduction_bottom_at": "Γ", "valence_spin_splitting_meV": 0, "valence_spin_splitting_coefficient_α_eV_Å": 0, "conduction_spin_splitting_meV": 0, "conduction_spin_splitting_coefficient_α_eV_Å": 0}, "structure": {"cell": {"a": 11.969, "b": 6.859, "c": 12.598, "beta": 108.95}, "sites": [["Ba", "1a", 0, 0, 0], ["Ba", "2m", 0.0949, 0, 0.365], ["Ba", "2m", 0.4555, 0, 0.3095], ["Ba", "2n", 0.2205, 0.5, 0.6564], ["Ba", "2n", 0.3171, 0.5, 0.0363], ["Ta", "1d", 0.5, 0, 0], ["Ta", "1h", 0.5, 0.5, 0.5], ["Ta", "2m", 0.2292, 0, 0.8276], ["Ta", "2n", 0.2329, 0.5, 0.3235], ["S", "2m", 0.1757, 0, 0.6315], ["S", "2m", 0.3208, 0, 0.0461], ["S", "2n", 0.0764, 0.5, 0.3952], ["S", "2n", 0.4441, 0.5, 0.2991], ["S", "4o", 0.1148, 0.257, 0.8465], ["S", "4o", 0.1871, 0.2479, 0.1977], ["S", "4o", 0.3469, 0.254, 0.4845], ["S", "4o", 0.4086, 0.2421, 0.8541]], "relaxed_in": "r²SCAN+rVV10", "starting_structure": "a measured one from the Crystallography Open Database"}, "ground_state": {"method": "r²SCAN+rVV10", "program": "dft", "energy_above_hull_meV_per_atom": 0, "magnetic_order": "none"}, "notes_on_the_results": {"notes": ["Without the coupling, neither edge is a threefold level that lies clear of the other bands, so no split-off energy is given.", "The remaining notes are on the crystal's structure and ground state.", "At its size, the gap in r²SCAN+rVV10 is typically 20 to 40% too narrow, by our tests, and can be under half the real one."]}, "run_times": {"this_property": ["r²SCAN single point (39 atoms, 12 k-points): 41 s on 4 vCPUs (AMD EPYC).", "r²SCAN single point (39 atoms, 48 k-points): 22 s on 16 vCPUs (AMD EPYC).", "r²SCAN single point with band energies, 3 runs (39 atoms, 32 k-points): from 24 s (bands at 10 k-points) to 54 s (bands at 73 k-points) on 16 vCPUs (AMD EPYC), summing to 1.8 min.", "r²SCAN+SOC single point with band energies (39 atoms, 16 k-points, with a search for the band edges over many further k-points): 87 s on 16 vCPUs (AMD EPYC).", "Together these used 60 vCPU-minutes."]}}